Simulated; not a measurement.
{"formula": "MgAs2", "space_group": "I4_122", "property": "point defect", "of": {"defect": "Se on As's site"}, "method": {"name": "HSE06 supercell at one k-point, with the atoms held where r²SCAN left them after a search in PBEsol, and corrected for its size", "program": "VASP 6.6.1, with our DFT code for the band gap and the permittivities, and pydefect 0.10.1 for the correction"}, "notes": ["Charges from +1 to −3 were calculated, in a supercell of 48 atoms whose images lie 11.2 Å apart. There, at one mean-value k-point, away from Γ, VASP relaxed 20 defect structures with PBEsol, and then, with r²SCAN, the best at each charge that the defect held. A relaxation stops, often at its first step in the second functional, once it is predicted to gain under 4 meV more in the first or 8 meV in the second, and that gain is counted. One that runs out of steps may have up to 50 meV left. The size correction (after Kumagai and Oba) uses a static permittivity of 12.4 to 14.0 by axis.", "Only the nearest neighbours are listed, so longer bonds may be left out.", "The remaining notes are on the crystal's structure and ground state.", "The gap in r²SCAN is typically 20 to 30% too narrow, by our tests."], "caution": "Some of these results are doubtful; see the notes after them.", "values": {"host_band_gap_eV": 1.49, "stable_charges": [1, 0, -1], "transition_levels": [{"charges": "+1/0", "above_valence_band_eV": 1.36, "below_conduction_band_eV": 0.13}, {"charges": "0/-1", "above_valence_band_eV": 1.45, "below_conduction_band_eV": 0.04}]}, "structure": {"cell": {"a": 7.945, "c": 4.602}, "sites": [["Mg", "4a", 0, 0, 0], ["As", "8f", 0.4432, 0.25, 0.125]], "relaxed_in": "r²SCAN", "starting_structure": "a calculated one from the Alexandria database"}, "ground_state": {"method": "r²SCAN", "program": "our DFT code", "energy_above_hull_meV_per_atom": 46, "magnetic_order": "none"}, "notes_on_the_results": {"notes": ["VASP then ran HSE06 on five of the defect's structures and on the perfect cell, with the atoms held. Those are the states that were stable in r²SCAN or might become so, and the hybrid hasn't tested any other charge. The valence-band top is the perfect cell's highest level, moved by r²SCAN's step from its k-point to the true top, and the gap of 1.5 eV is HSE06's by our DFT code.", "As the Fermi level rises through the gap, the defect's charge goes from +1 to 0, then −1. (+1/0) lies 1.36 eV above the valence-band top and 0.13 eV below the conduction-band bottom. (0/−1) lies 1.45 eV above the valence-band top and 0.04 eV below the conduction-band bottom.", "Counting from the valence-band top, the study from r²SCAN's energies, in the same gap, has (+1/0) at 1.23 eV; (0/−1) at 1.40 eV.", "At a charge of +1, it has 2 As at 2.47 Å and 2 Mg at 2.76 Å, where As had 2 As at 2.46 Å and 2 Mg at 2.67 Å. At a charge of 0, with one unpaired electron and 52% of the atoms' spin on one As, it has 1 As at 2.45 Å and 2 Mg at 2.66 Å, where As had 2 As at 2.46 Å and 2 Mg at 2.67 Å (of which 1 As is now 3.07 Å away). At a charge of −1, it has 1 As at 2.47 Å and 2 Mg at 2.63 Å, where As had 2 As at 2.46 Å and 2 Mg at 2.67 Å (of which 1 As is now 3.50 Å away), and lies 0.4 Å off the site.", "The charge 0 is stable by only 0.04 eV, which is within this method's error, so it may not be stable at all. The level (0/−1) lies so near the conduction-band bottom that the charge −1 may not be stable.", "The remaining notes are on the crystal's structure and ground state.", "Only estimates put some other structures of this formula higher, so one may still be lower. They rest on stored DFT results in our DFT code's r²SCAN+rVV10, shifted by a fit to the scale of our DFT code's r²SCAN. Only the shift depends on structures that a learned potential relaxed."], "on_the_method": {"known_error": "Twenty donors' levels were 0.13 eV from measured ones on average, but the eight deeper than 0.1 eV were 0.3 off and the worst 1.2."}}, "run_times": {"this_property": ["Our DFT code, r²SCAN single point (6 atoms, 81 k-points): 4 s on 4 vCPUs (AMD EPYC 9R45).", "Our DFT code, HSE06 single point with band energies (6 atoms, 6×6×6 k-mesh, bands at 2 k-points): 69 s on 16 vCPUs (Intel Xeon).", "Our DFT code, r²SCAN single point with band energies (6 atoms, 192 k-points, bands at 4 k-points): 9 s on 4 vCPUs (Intel Xeon 6975P-C).", "Our DFT code, r²SCAN DFPT Γ-point phonons, permittivity and Born charges with their ground state (6 atoms, 160 k-points, 640-point k-mesh for the density and further k-points of its own for the field's response): 35 s on 16 vCPUs (AMD EPYC).", "pydefect, finite-size charge corrections, 25 runs: 2 to 3 s each on 4 vCPUs (AMD EPYC), summing to 53 s.", "Its runs, timed or not, include those on the perfect crystal, and the semilocal search for the defect's structures."]}}